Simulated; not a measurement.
{"formula": "BaSr3In3", "space_group": "R-3m", "property": "optical response and colour of a metal", "method": {"name": "r²SCAN", "program": "dft", "known_error": "In our tests on 21 metals, its reflectance near 633 nm missed the measured one by 4 percentage points in the median, but by 19 to 28 in copper, TiN and AuAl₂, and in an earlier test by 38 in VN."}, "notes": ["The spectrum is that of independent particles, without local fields or spin–orbit coupling. The free electrons' damping isn't calculated, but taken as 0.1 eV. The transitions between bands are smeared by 0.1 eV, and their lifetimes, which would smooth peaks and dips, are left out.", "A reflectance is a flat surface's at normal incidence, and the colour is that of its mirror reflection in daylight. They and ε are means over polarisations. The film is free-standing and has that mean ε, and the sunlight is AM1.5G. The sphere is far smaller than the wavelength, and a value for a range is a mean over photon energy. The dip is the lowest clear local minimum from 390 to 750 nm, and its place is only rough.", "The lowest plasmon is taken as the first energy at which ε₁ rises through zero with an ε₂ under 2, or under 5 if that zero is sharp. The strongest peak of energy loss can lie far higher. Over 8 eV ε₁ often grazes zero, so the plasmon can be many eV wide, and another zero could have counted. Its energy hasn't been tested against measurement."], "structure": {"cell": {"a": 11.63, "c": 7.058}, "sites": [["Ba", "3a", 0, 0, 0], ["Sr", "9e", 0.5, 0, 0], ["In", "9d", 0.5, 0, 0.5]], "relaxed_in": "r²SCAN", "starting_structure": "a calculated one from the Alexandria database"}, "values": {"unscreened_plasma_energy_of_free_electrons_eV": 2.9, "polarisation_of_plasmon_and_onset": "none, as they are those of the mean ε", "lowest_plasmon_eV": 9.52, "interband_onset_eV": null, "reflectance_percent": {"450 nm": 56, "550 nm": 40, "633 nm": 43, "650 nm": 46}, "permittivity_at_633_nm": {"ε1": -1.5, "ε2": 7.7}, "dip_in_reflectance": {"wavelength_nm": 540, "reflectance_percent": 40}, "interband_ε2": {"0.5 eV": 79, "0.75 eV": 36, "1 eV": 19, "1.25 eV": 12, "1.5 eV": 11, "2 eV": 7.9, "3 eV": 5.4, "5 eV": 4.0}, "plasmonic_quality_−ε1/ε2_at_633_nm": 0.2, "colour_CIELAB": {"L*": 71, "a*": 7, "b*": -13, "C*": 14}, "sunlight_absorbed_by_an_opaque_piece_percent": 43, "daylight_through_a_10_nm_film_percent": 43, "width_of_hyperbolic_range_eV": 0.0, "absorption_of_a_small_sphere_in_water_um2_per_um3": {"400 to 700 nm": 30, "700 to 1350 nm": 10}, "mean_interband_ε2_from_800_to_2500_nm": 26}, "ground_state": {"method": "r²SCAN", "program": "dft", "energy_above_hull_meV_per_atom": 66, "magnetic_order": "none"}, "notes_on_the_results": {"notes": ["The free electrons' plasma energy is 2.90 eV (2.9 across c and 3.0 along c). The mean ε₁ first rises through zero at 2.23 eV, but with an ε₂ of 8.8 that is too damped to count as a plasmon. The lowest zero that is sharp, or has little loss, is the plasmon at 9.52 eV.", "Up to 8 eV, the mean ε₂ of the transitions between bands has a local peak of 12 at 2.5 eV. It is already over 1 at 0.3 eV, the lowest energy that is looked at, so no onset is given. A clear window, in which it stays under 1 just above the plasmon, is looked for only where the plasmon lies under 5 eV.", "At 633 nm, by axis, ε is −2.9 + 7.7i across c and 1.2 + 7.8i along c. Depending on the polarisation, it reflects 48% across c and 35% along c, a contrast of 12 points by the unrounded values.", "Between 0.5 and 5 eV, a small sphere of it in water absorbs with its most prominent peak at 1.92 eV, where its cross-section for each volume is 25 μm² per μm³ and ε is −3.5 + 7.7i for the polarisation that absorbs most. By 5 eV that cross-section has risen further, to 104. The sphere's plasmon needs ε₁ near −3.5 and a small ε₂.", "From 1.90 eV to 2.32 eV, ε₁ is negative for one polarisation and positive for another, and that is the widest of several such stretches. But to count as hyperbolic it has to be larger in size than ε₂ in both, and no such range is 0.05 eV wide. Within that stretch it comes nearest at 2.04 eV, where ε is −2.1 + 8.0i across c and 1.9 + 9.0i along c."]}, "run_times": {"this_property": ["r²SCAN single point with independent-particle optics (7 atoms, 6×6×6 k-mesh, 133 bands, k·p interpolation between the k-points): 74 s on 4 vCPUs (AMD EPYC)."]}}